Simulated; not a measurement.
{"formula": "ScGa", "space_group": "I4_1/amd", "property": "optical response and colour of a metal", "method": {"name": "r²SCAN", "program": "dft", "known_error": "In our tests on 21 metals, its reflectance near 633 nm missed the measured one by 4 percentage points in the median, but by 19 to 28 in copper, TiN and AuAl₂, and in an earlier test by 38 in VN."}, "notes": ["The spectrum is that of independent particles, without local fields or spin–orbit coupling. The free electrons' damping isn't calculated, but taken as 0.1 eV. The transitions between bands are smeared by 0.1 eV, and their lifetimes, which would smooth peaks and dips, are left out.", "A reflectance is a flat surface's at normal incidence, and the colour is that of its mirror reflection in daylight. They and ε are means over polarisations. The film is free-standing and has that mean ε, and the sunlight is AM1.5G. The sphere is far smaller than the wavelength, and a value for a range is a mean over photon energy.", "The lowest plasmon is taken as the first energy at which ε₁ rises through zero with an ε₂ under 2, or under 5 if that zero is sharp. The strongest peak of energy loss can lie far higher. Over 8 eV ε₁ often grazes zero, so the plasmon can be many eV wide, and another zero could have counted. Its energy hasn't been tested against measurement."], "structure": {"origin_choice": 2, "cell": {"a": 3.963, "c": 20.268}, "sites": [["Sc", "8e", 0, 0.25, 0.0691], ["Ga", "8e", 0, 0.25, 0.2101]], "relaxed_in": "r²SCAN", "starting_structure": "a calculated one from the Alexandria database"}, "values": {"unscreened_plasma_energy_of_free_electrons_eV": 3.03, "least_unscreened_plasma_energy_over_polarisations_eV": 2.23, "polarisation_of_plasmon_and_onset": "across c", "lowest_plasmon_eV": 14.18, "interband_onset_eV": null, "reflectance_percent": {"450 nm": 41, "550 nm": 44, "633 nm": 58, "650 nm": 58}, "permittivity_at_633_nm": {"ε1": -5.4, "ε2": 15}, "interband_ε2": {"0.5 eV": 44, "0.75 eV": 24, "1 eV": 24, "1.25 eV": 31, "1.5 eV": 25, "2 eV": 14, "3 eV": 10, "5 eV": 11}, "plasmonic_quality_−ε1/ε2_at_633_nm": 0.36, "colour_CIELAB": {"L*": 74, "a*": 11, "b*": 7, "C*": 13}, "sunlight_absorbed_by_an_opaque_piece_percent": 47, "daylight_through_a_10_nm_film_percent": 40, "width_of_hyperbolic_range_eV": 0.0, "absorption_of_a_small_sphere_in_water_um2_per_um3": {"400 to 700 nm": 21, "700 to 1350 nm": 5.6}, "mean_interband_ε2_from_800_to_2500_nm": 28}, "ground_state": {"method": "r²SCAN", "program": "dft", "energy_above_hull_meV_per_atom": 0, "magnetic_order": "none"}, "notes_on_the_results": {"notes": ["The free electrons' plasma energy is 3.03 eV (3.4 across c and 2.2 along c). The plasmon is given for light polarised across c, where the crystal conducts best. That polarisation's ε₁ first rises through zero at 0.99 eV, but with an ε₂ of 21 that is too damped to count as a plasmon. The lowest zero that is sharp, or has little loss, is the plasmon at 14.18 eV.", "Up to 8 eV, the mean ε₂ of the transitions between bands has local peaks of 31 at 1.2 eV, 13 at 4.8 eV and 12 at 5.8 eV. For light polarised across c, the ε₂ of the transitions between bands is already over 1 at 0.3 eV, the lowest energy that is looked at, so no onset is given. A clear window, in which it stays under 1 just above the plasmon, is looked for only where the plasmon lies under 5 eV.", "At 633 nm, by axis, ε is −3.4 + 16i across c and −9.5 + 14i along c. Depending on the polarisation, it reflects 55% across c and 65% along c, a contrast of 10 points.", "Between 0.5 and 5 eV, a small sphere of it in water absorbs with its most prominent peak at 3.24 eV, where its cross-section for each volume is 35 μm² per μm³ and ε is −0.41 + 6.1i for the polarisation that absorbs most. By 5 eV that cross-section has risen further, to 44. The sphere's plasmon needs ε₁ near −3.5 and a small ε₂.", "From 4.88 eV to 5.46 eV, ε₁ is negative for one polarisation and positive for another, and that is the widest of several such stretches. But to count as hyperbolic it has to be larger in size than ε₂ in both, and no such range is 0.05 eV wide. Within that stretch it comes nearest at 5.21 eV, where ε is −0.97 + 10i across c and 0.91 + 9.6i along c."]}, "run_times": {"this_property": ["r²SCAN single point with independent-particle optics (8 atoms, 512 k-points, 117 bands, k·p interpolation between the k-points): 85 s on 4 vCPUs (Intel Xeon)."]}}